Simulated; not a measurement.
{"formula": "SrZn2F6", "space_group": "P-31m", "property": "band gap", "method": {"name": "HSE06, without phonons or spin–orbit coupling, but for the values that name the coupling", "program": "dft"}, "notes": ["HSE06's band edges were sought on its k-mesh, at points where the ground state's bands lie at or near their edges, and where its own levels pointed to a narrower gap. So a place that symmetry doesn't fix is usually taken from those bands, and is only rough.", "Coordinates of k are in the reciprocal axes of the conventional cell."], "values": {"band_gap_eV": 7.13, "gap_type": "indirect", "valence_top_at": "near k = (0.66, −0.33, 0.09)", "conduction_bottom_at": "Γ", "least_direct_gap_eV": 7.36, "least_direct_gap_at": "Γ", "band_gap_with_spin_orbit_eV": 7.12}, "structure": {"cell": {"a": 5.308, "c": 5.215}, "sites": [["Sr", "1a", 0, 0, 0], ["Zn", "2d", "1/3", "2/3", 0.5], ["F", "6k", 0.3648, 0, 0.2853]], "relaxed_in": "r²SCAN", "starting_structure": "a calculated one from the Alexandria database"}, "ground_state": {"method": "r²SCAN", "program": "dft", "energy_above_hull_meV_per_atom": 13, "band_gap_eV": 5.37, "magnetic_order": "none"}, "notes_on_the_results": {"notes": ["The gap with spin–orbit coupling is HSE06's, less the 0.01 eV that the coupling takes from the gap in r²SCAN on this structure."], "on_the_method": {"known_error": "In our tests on 19 halides to which it gave over 6 eV, HSE06 was 2 eV narrower than the measured gap on average."}}, "run_times": {"this_property": ["HSE06 single point with band energies (9 atoms, 4×4×4 k-mesh, bands at 1 k-point): 9 s on 16 vCPUs (AMD EPYC).", "r²SCAN+SOC single point with band energies (9 atoms, 81 k-points, with a search for the band edges over many further k-points): 6 s on 16 vCPUs (AMD EPYC).", "Together these used 4.0 vCPU-minutes.", "Of these, the runs added for a study of the band edges with spin–orbit coupling (methods run: r²SCAN+SOC) used 96 vCPU-seconds.", "A calculation may also rest on runs that weren't added for it."]}}